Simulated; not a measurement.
{"material": "amorphous Si₅₀H₃₃N₁₇ at 1.855 g/cm³", "nominal_atomic_percent": {"H": 33.0, "N": 17.0, "Si": 50.0}, "how_its_cells_were_made": "Learned potentials (NEPs) cooled 6 melts of about 129 atoms (starting temperature 2700 to 3400 K) at 6 to 24 K/ps, at the stated density. Of several coolings of each, the amorphous one of lowest energy was annealed by the learned potential PET-MAD. The amorphous ones were 4 from NEP89 and 2 from the NEP fitted to PBEsol. VASP, in r²SCAN+rVV10 without spin, then relaxed each glass's atoms at 0 K. Springs hindered gas molecules from forming while it was hot. The density is an input. So fast a quench leaves far more dangling bonds than a real film has, and the composition may really crystallise or unmix.", "cell": "Number 4 of 6. One cell's values scatter about the glass's.", "atoms_in_the_cell": {"H": 42, "N": 22, "Si": 64}, "structure": {"method": "A learned potential's quench, last relaxed in r²SCAN+rVV10 by our DFT code.", "cubic_cell_side_angstrom": 12.435, "positions_angstrom": {"H": [[0.77, 0.74, 7.79], [0.26, 2.46, 0.87], [4.58, 5.17, 7.26], [9.08, 4.97, 4.56], [1.28, 0.01, 6.39], [11.66, 7.94, 7.91], [8.81, 8.18, 9.55], [7.09, 6.86, 10.52], [7.19, 8.05, 2.07], [10.04, 3.45, 0.41], [2.64, 4.66, 2.99], [1.47, 7.84, 6.45], [2.0, 2.18, 11.65], [9.2, 2.85, 4.65], [5.26, 4.45, 11.47], [2.84, 9.75, 7.06], [11.2, 2.42, 2.68], [1.22, 3.93, 4.51], [12.22, 6.07, 4.45], [11.2, 5.75, 12.39], [4.64, 2.52, 6.31], [3.72, 8.32, 5.5], [2.44, 6.05, 8.68], [3.65, 2.87, 9.36], [9.71, 3.41, 8.2], [3.81, 4.7, 4.83], [4.63, 7.09, 10.92], [3.82, 4.97, 1.92], [9.37, 4.73, 10.32], [11.13, 9.34, 6.48], [11.8, 6.53, 10.66], [6.12, 4.67, 8.52], [10.02, 10.25, 9.53], [11.82, 2.27, 4.95], [4.81, 8.75, 0.25], [2.48, 3.27, 5.25], [4.91, 1.49, 2.55], [0.59, 9.94, 8.69], [6.23, 3.32, 4.12], [1.66, 4.8, 11.51], [9.41, 8.65, 6.18], [8.46, 5.37, 7.42]], "N": [[11.88, 10.0, 6.32], [1.62, 4.59, 0.07], [8.13, 3.1, 2.25], [5.46, 3.8, 1.6], [11.9, 8.56, 3.79], [4.33, 5.57, 4.73], [7.74, 4.57, 12.39], [1.72, 9.9, 4.75], [6.82, 7.46, 7.95], [2.75, 7.12, 0.26], [10.62, 7.97, 1.43], [7.15, 5.61, 2.94], [5.6, 6.36, 0.76], [3.01, 5.42, 2.37], [2.7, 2.61, 1.78], [2.13, 3.5, 4.33], [0.7, 12.35, 7.22], [9.22, 7.47, 3.85], [0.35, 6.35, 1.95], [4.84, 7.66, 3.06], [9.8, 5.41, 2.03], [2.07, 7.29, 3.98]], "Si": [[8.22, 3.92, 10.82], [0.42, 7.08, 3.55], [8.66, 1.64, 11.02], [4.13, 10.71, 9.6], [8.97, 4.16, 1.15], [2.34, 7.47, 9.11], [11.17, 9.16, 0.25], [2.96, 0.4, 4.68], [11.46, 12.01, 11.59], [3.7, 9.06, 8.08], [9.49, 10.86, 2.72], [8.41, 7.93, 5.33], [8.84, 5.87, 3.4], [6.68, 3.91, 2.85], [4.41, 2.39, 1.46], [8.83, 0.57, 9.03], [10.67, 11.59, 9.33], [6.39, 10.05, 10.15], [7.07, 11.6, 8.5], [6.24, 6.95, 2.26], [2.67, 10.35, 11.47], [3.83, 11.66, 0.62], [0.26, 8.5, 8.81], [7.39, 12.06, 3.09], [1.9, 11.91, 1.96], [10.29, 8.59, 3.04], [4.71, 1.2, 11.93], [7.2, 10.84, 12.23], [7.33, 7.95, 9.53], [8.55, 2.53, 7.83], [12.43, 10.0, 4.66], [1.82, 5.93, 1.09], [2.0, 1.97, 3.32], [10.01, 0.91, 0.31], [4.93, 0.16, 8.32], [9.88, 12.23, 5.79], [2.25, 8.39, 5.32], [3.59, 6.61, 3.6], [1.61, 2.89, 0.46], [6.55, 9.4, 5.26], [7.71, 11.18, 6.27], [7.49, 6.3, 6.77], [6.95, 0.77, 12.25], [2.88, 10.76, 3.74], [5.51, 8.15, 6.97], [6.71, 3.44, 9.11], [11.11, 6.31, 1.31], [11.65, 11.51, 7.18], [5.82, 10.84, 1.73], [8.12, 1.4, 1.77], [6.83, 0.59, 5.19], [4.97, 9.43, 3.43], [6.04, 4.77, 0.26], [5.21, 5.97, 6.17], [2.02, 8.04, 11.38], [11.25, 11.91, 3.84], [4.86, 2.04, 9.71], [12.11, 1.66, 3.61], [8.73, 1.84, 5.63], [4.47, 7.34, 12.38], [4.69, 1.03, 6.07], [9.5, 10.83, 0.31], [0.63, 10.75, 0.27], [12.15, 7.95, 10.97]]}}, "density": {"method": "It's an input.", "g_per_cm3": 1.85}, "pressure": {"method": "The static pressure at that density, in r²SCAN+rVV10 by our DFT code.", "known_error": "It was within 1.5 GPa of VASP's in 19 films. It depends on the quench, and isn't a prediction of a deposited film's stress.", "gpa": 0.0}, "thermal_conductivity": {"method": "Calculated by the harmonic theory of Allen and Feldman, in r²SCAN+rVV10 without spin, by our plane-wave PAW DFT code. That relaxed the cell's atoms again at its volume, to 0.003 eV/Å, and found its force constants by perturbation theory, at 500 eV and the k-point (¼, ¼, ¼). They were interpolated to 4×4×4 wavevectors. The long-ranged forces of the Born charges are left out in this cell, and the levels there are smeared by 0.05 eV. A mode's diffusivity sums its couplings to the others by the heat flux, and we gave that sum's delta function a Gaussian's standard deviation of 1.3 meV, which is four spacings of the lower half of the modes. The modes have Bose–Einstein statistics, and the structure is frozen at every temperature. Anharmonicity, the long free paths of sound waves, any electrons' heat and a film's interfaces are left out.", "known_error": "It failed its check, and can read far too low. For 17 films of silicon nitride, silicon and carbon at room temperature, it gave a median 0.7 of the measured value, and 0.4 to 1.0 for eight in ten. It told them apart no better than one constant does. Hydrogenated silicon came out at a third of the measured value, and a bulk diamond-like carbon at under a tenth. Three carbon films read 0.8 to 1.5 at room temperature, and 0.4 to 0.9 at 100 K.", "at_300_k_w_per_m_k": 0.485, "along_x_y_and_z_at_300_k_w_per_m_k": [0.57, 0.414, 0.471], "by_temperature_w_per_m_k": {"100 K": 0.273, "150 K": 0.363, "200 K": 0.421, "250 K": 0.459, "300 K": 0.485, "400 K": 0.517, "500 K": 0.534, "600 K": 0.545}, "notes_on_the_results": {"cautions": ["Its response to a field was very uneven, or off by over 10% by the program's estimate, so it was run again without the field."]}}, "run_times": ["r²SCAN+rVV10 relaxation, perturbation theory with a field and Allen–Feldman sums in our DFT code (128 atoms): 1,936 s on 16 vCPUs (AMD EPYC).", "r²SCAN+rVV10 relaxation, perturbation theory and Allen–Feldman sums in our DFT code (128 atoms): 1,746 s on 16 vCPUs (AMD EPYC)."]}